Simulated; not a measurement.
{"material": "amorphous Ta₀.₇Hf₀.₃O₂.₃₅ on 4H-SiC", "family": "amorphous insulators on GaN and silicon carbide", "design": {"channel": "4H-SiC", "host": "Ta", "guest": "Hf", "share": 0.3, "nitrogen": 0}, "what": "one cell of amorphous Ta₀.₇Hf₀.₃O₂.₃₅", "formula": "Hf9Ta20O68", "method": "Quenched from the melt with the learned potential PET-MAD, which also gave the vibrations, and relaxed with its cell in r²SCAN (our DFT code). The gap with vibrations is from one snapshot, so its difference from the gap at rest is noisy. A gap is at Γ. It passes over one filled level for every 20 anions, and up to as many empty ones that are spread over fewer than ten atoms. The optical permittivity is from r²SCAN in VASP.", "check_against_measurements": {"summary": "Barriers for holes were compared with 18 photoemission values from three groups, mostly of simple oxides on GaN. A change of insulator within one group's values was 0.63 eV off, against 1.03 eV for predicting no change, but among the metal oxides alone it was hardly better than predicting no change. Barriers for electrons failed the same check (1.6 eV off, no better than no change), and oxynitrides, the interface's own dipole and the other properties are unchecked.", "properties": {"barrier for holes": {"bar": "missed, with an error in a change of 0.63 eV, where 0.5 was allowed and predicting no change gives 1.03", "least_change_taken_as_resolved": "0.65 eV"}}, "failed": {"barrier for electrons": "an error in a change of 1.63 eV, against a bar of 0.50 and 1.60 for predicting no change"}}, "known_limit": "Against 12 measured cases on GaN and SiC, ten of this method's conduction edges were within about 0.8 eV, as often high as low. MgO's was about 3 eV too low, and that of an oxide of Al and Ti 1.5 eV too high. So a change in the barrier for electrons between insulators was no better than predicting none.", "caveats": ["By our own rule, a cell is partly crystallised if its cations' strongest Bragg peak is over half a perfect crystal's. Glassy ones have 0.15 to 0.4 of it, and some lie between.", "The hybrid's gaps of these glasses can miss those of real films by about 2 eV either way. Silica's is 9.9 eV against a measured 8.9 (Afanas'ev and Stesmans, 2000), and MgO's barriers on GaN are 2.3 eV for holes and 0.1 for electrons, against a measured 1.2 and 2.8 (Supardan and colleagues, 2019)."], "quench_ps": 13.8, "partly_crystallised": false, "density_g_cm3": 6.694, "optical_permittivity_zz": 3.599, "gap_ev": {"r2scan": 4.034, "hse06": 5.089, "dielectric_dependent_pbe0": 6.117, "dielectric_dependent_pbe0_with_vibrations": 5.919}, "cations": {"Hf": {"anions_around": 6.111, "median_bond_angstrom": 2.103}, "Ta": {"anions_around": 5.35, "median_bond_angstrom": 1.95}}, "largest_force_left_ev_angstrom": 0.042, "structure_from_learned_potential": {"lattice_angstrom": [[11.63, 0.0, 0.0], [0.0, 11.63, 0.0], [0.0, 0.0, 11.63]], "sites_fractional": [["Hf", 0.8912, 0.5461, 0.784], ["O", 0.3963, 0.8261, 0.4257], ["O", 0.8538, 0.7322, 0.3134], ["O", 0.481, 0.359, 0.7149], ["Ta", 0.1823, 0.5369, 0.3757], ["Ta", 0.4972, 0.9164, 0.5272], ["Ta", 0.5682, 0.7182, 0.925], ["Ta", 0.157, 0.6709, 0.6787], ["O", 0.364, 0.8054, 0.1818], ["O", 0.5484, 0.7937, 0.6095], ["O", 0.2238, 0.3331, 0.648], ["Ta", 0.8617, 0.1213, 0.2479], ["O", 0.8153, 0.5829, 0.1496], ["O", 0.0583, 0.7816, 0.7278], ["O", 0.9799, 0.5621, 0.3836], ["Ta", 0.6412, 0.5659, 0.1996], ["Ta", 0.9481, 0.3689, 0.3325], ["O", 0.5277, 0.3022, 0.9536], ["Hf", 0.3677, 0.3909, 0.1819], ["O", 0.7524, 0.3296, 0.9597], ["O", 0.7148, 0.75, 0.4742], ["O", 0.796, 0.9493, 0.8823], ["O", 0.8119, 0.1082, 0.5511], ["O", 0.5735, 0.1982, 0.4768], ["O", 0.1781, 0.9578, 0.1066], ["Hf", 0.4226, 0.6991, 0.3007], ["O", 0.871, 0.7188, 0.8227], ["O", 0.0945, 0.0014, 0.5086], ["Ta", 0.516, 0.1848, 0.3166], ["Hf", 0.817, 0.6007, 0.4386], ["Hf", 0.6648, 0.2416, 0.0837], ["O", 0.5939, 0.1009, 0.0002], ["O", 0.2288, 0.4213, 0.2719], ["O", 0.8055, 0.8746, 0.6611], ["Hf", 0.8529, 0.4326, 0.0716], ["Hf", 0.9731, 0.6424, 0.2202], ["O", 0.6682, 0.4161, 0.143], ["Ta", 0.9133, 0.875, 0.8019], ["O", 0.8211, 0.9922, 0.3329], ["O", 0.6392, 0.7067, 0.7806], ["Ta", 0.3151, 0.9562, 0.1862], ["O", 0.7319, 0.4964, 0.795], ["O", 0.9895, 0.0557, 0.1786], ["O", 0.4762, 0.5394, 0.219], ["O", 0.6321, 0.6495, 0.0516], ["O", 0.408, 0.7223, 0.9446], ["Ta", 0.714, 0.7498, 0.6409], ["O", 0.9915, 0.4621, 0.192], ["O", 0.5878, 0.7275, 0.2735], ["O", 0.7893, 0.114, 0.0884], ["O", 0.5084, 0.5324, 0.8813], ["O", 0.8501, 0.898, 0.0895], ["Ta", 0.2308, 0.9143, 0.4814], ["O", 0.8165, 0.6212, 0.6138], ["Ta", 0.7069, 0.9719, 0.0307], ["Ta", 0.3565, 0.5665, 0.9133], ["O", 0.9243, 0.4191, 0.6536], ["O", 0.3086, 0.2702, 0.0657], ["O", 0.3246, 0.5169, 0.0591], ["O", 0.6036, 0.9524, 0.4165], ["O", 0.1522, 0.551, 0.5471], ["O", 0.3301, 0.5916, 0.4008], ["O", 0.081, 0.381, 0.4411], ["O", 0.0333, 0.7644, 0.118], ["O", 0.0739, 0.5376, 0.7354], ["Ta", 0.0137, 0.9171, 0.0809], ["O", 0.2194, 0.9361, 0.3258], ["Ta", 0.0737, 0.4034, 0.6082], ["Hf", 0.7161, 0.8537, 0.3169], ["O", 0.9712, 0.0152, 0.7097], ["Ta", 0.9753, 0.0938, 0.5758], ["O", 0.0207, 0.9199, 0.9216], ["Ta", 0.6626, 0.1468, 0.5983], ["O", 0.2745, 0.6483, 0.7825], ["O", 0.3871, 0.0315, 0.0596], ["O", 0.5728, 0.0242, 0.6428], ["Ta", 0.3386, 0.3121, 0.7573], ["O", 0.8647, 0.2946, 0.1925], ["O", 0.1451, 0.6531, 0.2768], ["O", 0.9456, 0.2021, 0.3712], ["O", 0.9342, 0.4907, 0.9379], ["O", 0.2021, 0.7717, 0.5472], ["O", 0.4306, 0.3165, 0.3354], ["O", 0.8295, 0.4118, 0.4199], ["O", 0.6746, 0.1816, 0.2624], ["O", 0.3481, 0.9946, 0.559], ["Hf", 0.6276, 0.3745, 0.829], ["O", 0.2878, 0.4226, 0.8543], ["O", 0.6497, 0.9262, 0.1743], ["Ta", 0.4209, 0.178, 0.9985], ["O", 0.4119, 0.0628, 0.2895], ["O", 0.4974, 0.2416, 0.1531], ["O", 0.6783, 0.247, 0.7184], ["O", 0.5968, 0.8703, 0.9535], ["O", 0.6827, 0.5466, 0.3529], ["O", 0.0355, 0.231, 0.6149], ["O", 0.3548, 0.1745, 0.844]]}, "structure_after_r2scan": {"lattice_angstrom": [[11.735, 0.299, -0.017], [0.299, 11.384, -0.042], [-0.017, -0.042, 11.731]], "sites_fractional": [["Hf", 0.8897, 0.5414, 0.7796], ["O", 0.398, 0.8278, 0.4317], ["O", 0.8538, 0.7301, 0.3144], ["O", 0.4793, 0.3615, 0.7187], ["Ta", 0.1806, 0.5415, 0.378], ["Ta", 0.4956, 0.9255, 0.5345], ["Ta", 0.5649, 0.7167, 0.9232], ["Ta", 0.1518, 0.6719, 0.678], ["O", 0.3687, 0.8039, 0.1868], ["O", 0.5551, 0.7987, 0.6085], ["O", 0.2233, 0.3279, 0.6582], ["Ta", 0.8622, 0.1131, 0.2495], ["O", 0.8128, 0.5843, 0.1493], ["O", 0.0437, 0.784, 0.716], ["O", 0.9805, 0.5488, 0.3775], ["Ta", 0.6458, 0.5682, 0.2021], ["Ta", 0.9592, 0.3631, 0.3333], ["O", 0.5323, 0.3015, 0.9557], ["Hf", 0.3671, 0.4003, 0.1852], ["O", 0.7531, 0.3267, 0.9629], ["O", 0.7234, 0.7508, 0.4818], ["O", 0.7964, 0.9654, 0.8792], ["O", 0.8044, 0.118, 0.5437], ["O", 0.5724, 0.2117, 0.4762], ["O", 0.1789, 0.9451, 0.1014], ["Hf", 0.4281, 0.7002, 0.3084], ["O", 0.8494, 0.7276, 0.7901], ["O", 0.0877, 0.9885, 0.5016], ["Ta", 0.517, 0.1875, 0.3172], ["Hf", 0.8187, 0.596, 0.4387], ["Hf", 0.6649, 0.2415, 0.0849], ["O", 0.5923, 0.0961, 0.0112], ["O", 0.2206, 0.4296, 0.2645], ["O", 0.7823, 0.8923, 0.6599], ["Hf", 0.8554, 0.4285, 0.0718], ["Hf", 0.9709, 0.6404, 0.2171], ["O", 0.6793, 0.4133, 0.1483], ["Ta", 0.9055, 0.8915, 0.785], ["O", 0.8243, 0.9879, 0.3423], ["O", 0.6273, 0.7021, 0.7774], ["Ta", 0.3116, 0.9577, 0.1856], ["O", 0.7333, 0.4942, 0.7959], ["O", 0.9845, 0.033, 0.1785], ["O", 0.4832, 0.5395, 0.2224], ["O", 0.6245, 0.6429, 0.0511], ["O", 0.4062, 0.7363, 0.9403], ["Ta", 0.7206, 0.748, 0.6519], ["O", 0.9917, 0.4578, 0.1879], ["O", 0.5905, 0.7294, 0.2804], ["O", 0.7913, 0.1082, 0.0915], ["O", 0.5033, 0.5351, 0.8829], ["O", 0.8575, 0.8827, 0.0742], ["Ta", 0.234, 0.9113, 0.4812], ["O", 0.8199, 0.6087, 0.6109], ["Ta", 0.7131, 0.9651, 0.0318], ["Ta", 0.3518, 0.5788, 0.9183], ["O", 0.9308, 0.4062, 0.6629], ["O", 0.3124, 0.2817, 0.0682], ["O", 0.3243, 0.5345, 0.0646], ["O", 0.5975, 0.9608, 0.4212], ["O", 0.1493, 0.5483, 0.5469], ["O", 0.3276, 0.5917, 0.3958], ["O", 0.091, 0.372, 0.4414], ["O", 0.0404, 0.7433, 0.1016], ["O", 0.0719, 0.5368, 0.7322], ["Ta", 0.0183, 0.9012, 0.068], ["O", 0.2273, 0.9514, 0.327], ["Ta", 0.078, 0.3978, 0.6081], ["Hf", 0.7161, 0.856, 0.3289], ["O", 0.9571, 0.018, 0.6899], ["Ta", 0.9701, 0.0988, 0.5508], ["O", 0.0171, 0.9131, 0.91], ["Ta", 0.6576, 0.1531, 0.5978], ["O", 0.2615, 0.6569, 0.7909], ["O", 0.3827, 0.0356, 0.0629], ["O", 0.5597, 0.0381, 0.6429], ["Ta", 0.3426, 0.3137, 0.7642], ["O", 0.8796, 0.285, 0.1983], ["O", 0.13, 0.6688, 0.2939], ["O", 0.9536, 0.1859, 0.378], ["O", 0.9268, 0.4926, 0.9383], ["O", 0.209, 0.7674, 0.5519], ["O", 0.4215, 0.3202, 0.3364], ["O", 0.8401, 0.4015, 0.4218], ["O", 0.6774, 0.1797, 0.2628], ["O", 0.3374, 0.9962, 0.5651], ["Hf", 0.6273, 0.3781, 0.8328], ["O", 0.2926, 0.4298, 0.8608], ["O", 0.6648, 0.918, 0.1767], ["Ta", 0.4253, 0.1805, 0.0039], ["O", 0.4179, 0.0671, 0.2852], ["O", 0.5005, 0.2517, 0.1565], ["O", 0.6786, 0.2513, 0.7192], ["O", 0.6074, 0.8668, 0.9534], ["O", 0.6879, 0.5429, 0.3547], ["O", 0.0434, 0.223, 0.6014], ["O", 0.363, 0.1747, 0.8513]]}, "run_times": ["r²SCAN and HSE06 on the channel's crystal in our DFT code (8 atoms): 8 s on 16 vCPUs (Intel Xeon).", "melt, quench and vibrations of the glass with PET-MAD, 6 runs (97 atoms): 1,628 to 2,008 s each on 4 vCPUs (AMD EPYC).", "r²SCAN relaxation of the glass in our DFT code, 6 runs (97 atoms): 129 to 604 s each on 16 vCPUs (AMD EPYC, Intel Xeon).", "levels of the glass in our DFT code, once with HSE06 and twice with dielectric-dependent PBE0, 6 runs (97 atoms): 219 to 440 s each on 16 vCPUs (AMD EPYC, Intel Xeon).", "melt and quench of the insulator on the channel with PET-MAD, 10 runs (267 atoms): 796 to 1,703 s each on 16 vCPUs (AMD EPYC, Intel Xeon).", "r²SCAN relaxation of the stack in our DFT code, 10 runs (363 atoms): 276 to 622 s each on 16 vCPUs (AMD EPYC, Intel Xeon)."]}